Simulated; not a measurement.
{"formula": "PtBe5", "space_group": "F-43m", "property": "second-order optical susceptibility", "method": {"name": "r²SCAN perturbation theory to third order, for the electrons at low frequency with the ions held", "program": "The DFT code, with our own scripts for the figures over directions", "known_error": "The error of these figures isn't known, since our tests against measurement counted no such run."}, "notes": ["The response has local fields but no excitons, and keeps r²SCAN's own gap, which is about 0.3 eV on its k-mesh, though a mesh can miss the band edges.", "A direction in square brackets is a lattice vector's.", "The values leave out spin–orbit coupling.", "The remaining notes are on the crystal's structure and ground state.", "In an intermetallic compound, boride, carbide or silicide of a transition metal, the gap in r²SCAN can be too wide as well as too narrow."], "caution": "Some of these results are doubtful; see the notes after them.", "structure": {"cell": {"a": 5.961}, "sites": [["Pt", "4a", 0, 0, 0], ["Be", "4c", 0.25, 0.25, 0.25], ["Be", "16e", 0.6245, 0.6245, 0.6245]], "relaxed_in": "r²SCAN", "starting_structure": "a calculated one from the Materials Project"}, "values": {"powder_d_pm_per_V": null, "largest_d_with_pump_and_harmonic_polarised_alike_pm_per_V": null}, "ground_state": {"method": "r²SCAN", "program": "dft", "energy_above_hull_meV_per_atom": 0, "magnetic_order": "none"}, "notes_on_the_results": {"notes": ["This run failed a check, so its figures are only in these notes, as calculated, and aren't given as values. In r²SCAN the gap is only 0.12 eV, under our limit of 0.3 eV, below which a response of third order may be far off.", "d = χ⁽²⁾/2 in pm/V, with x, y and z along a, b and c: d₁₄ = +79.1, and symmetry gives the rest.", "Kurtz and Perry's root mean square over orientations, as for a powder, is 66.9 pm/V. With the pump and its harmonic polarised alike, d reaches 91.4 pm/V, along [111].", "The electrons' refractive index at low frequency is 4.504. Miller's ratio, the powder's d over the cube of the mean susceptibility of 19.3, is 0.009 pm/V. The run bounds its own numerical error at 0.41 pm/V in an entry of d."]}, "run_times": {"this_property": ["r²SCAN DFPT Raman tensors and χ⁽²⁾ with their ground state (6 atoms, 6×6×6 k-mesh, 10×10×10 k-mesh for the density and further k-points of its own for the field's response): 43 s on 16 vCPUs (Intel Xeon)."]}}